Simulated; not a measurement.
{"formula": "BaHfGe2O7", "space_group": "C2", "property": "infrared spectrum", "method": {"name": "r²SCAN, from the harmonic vibrations at Γ and the Born charges", "program": "dft", "known_error": "In our tests of r²SCAN on 200 measured infrared and Raman lines of 41 crystals, half of the frequencies were within 1.6% and nine in ten within 7%, soft ones worst, but no intensity was compared with a measurement."}, "notes": ["By symmetry, the optical modes are 14A + 16B, seen in both Raman and infrared spectra.", "Only a few kinds of bond are examined in naming a mode's motion, so it may also stretch others.", "The lines are at their harmonic, transverse frequencies. Stability away from Γ wasn't calculated. Intensities are areas, averaged over directions and for a mole of the formula as it's written. A relative one has the largest as 100. Brackets give the direction of the field that is absorbed. Only the main shares of the kinetic energy are given.", "The values leave out spin–orbit coupling.", "The remaining notes are on the crystal's structure and ground state.", "The gap in r²SCAN is typically 20 to 30% too narrow, by our tests."], "caution": "Some of these results are doubtful; see the notes after them.", "structure": {"cell": {"a": 7.376, "b": 8.92, "c": 4.867, "beta": 99.07}, "sites": [["Ba", "2a", 0, 0, 0], ["Hf", "2a", 0, 0.5867, 0], ["Ge", "4c", 0.2142, 0.2646, 0.4328], ["O", "2b", 0, 0.1857, 0.5], ["O", "4c", 0.1346, 0.7647, 0.2578], ["O", "4c", 0.1658, 0.4292, 0.2378], ["O", "4c", 0.2045, 0.6263, 0.7727]], "relaxed_in": "r²SCAN", "starting_structure": "a calculated one from the Alexandria database"}, "values": {"infrared_active_lines": 30, "strongest_line_cm-1": 709, "its_intensity_km_per_mol": 1739, "total_intensity_km_per_mol": 8995, "highest_polar_longitudinal_frequency_cm-1": 872, "lines": [{"frequency_cm-1": 44, "symmetry": "B (⊥ b)", "relative_intensity": 3, "raman_active": true, "kinetic_energy": "Ba 56%, O 22%, Hf 17%"}, {"frequency_cm-1": 108, "symmetry": "A (∥ b)", "relative_intensity": 0, "raman_active": true, "kinetic_energy": "Ba 44%, O 26%, Hf 16%"}, {"frequency_cm-1": 118, "symmetry": "B (⊥ b)", "relative_intensity": 0, "raman_active": true, "kinetic_energy": "Ba 49%, Ge 22%, O 16%"}, {"frequency_cm-1": 149, "symmetry": "B (⊥ b)", "relative_intensity": 4, "raman_active": true, "kinetic_energy": "O 66%, Ba 17%", "motion": "bends Ge₂O₇ groups"}, {"frequency_cm-1": 159, "symmetry": "A (∥ b)", "relative_intensity": 1, "raman_active": true, "kinetic_energy": "O 59%, Ge 33%", "motion": "bends Ge₂O₇ groups"}, {"frequency_cm-1": 162, "symmetry": "B (⊥ b)", "relative_intensity": 4, "raman_active": true, "kinetic_energy": "O 53%, Ge 34%"}, {"frequency_cm-1": 184, "symmetry": "A (∥ b)", "relative_intensity": 9, "raman_active": true, "kinetic_energy": "O 67%, Hf 26%", "motion": "bends Ge₂O₇ groups"}, {"frequency_cm-1": 190, "symmetry": "B (⊥ b)", "relative_intensity": 17, "raman_active": true, "kinetic_energy": "O 36%, Hf 29%, Ge 27%"}, {"frequency_cm-1": 204, "symmetry": "A (∥ b)", "relative_intensity": 8, "raman_active": true, "kinetic_energy": "O 43%, Ge 31%, Ba 21%"}, {"frequency_cm-1": 221, "symmetry": "B (⊥ b)", "relative_intensity": 23, "raman_active": true, "kinetic_energy": "O 47%, Hf 39%"}, {"frequency_cm-1": 255, "symmetry": "A (∥ b)", "relative_intensity": 4, "raman_active": true, "kinetic_energy": "O 45%, Ge 42%", "motion": "bends Ge₂O₇ groups"}, {"frequency_cm-1": 273, "symmetry": "B (⊥ b)", "relative_intensity": 40, "raman_active": true, "kinetic_energy": "O 74%, Ge 22%", "motion": "bends Ge₂O₇ groups"}, {"frequency_cm-1": 295, "symmetry": "B (⊥ b)", "relative_intensity": 2, "raman_active": true, "kinetic_energy": "O 55%, Ge 30%"}, {"frequency_cm-1": 304, "symmetry": "A (∥ b)", "relative_intensity": 0, "raman_active": true, "kinetic_energy": "O 76%, Ge 21%", "motion": "bends Ge₂O₇ groups"}, {"frequency_cm-1": 324, "symmetry": "B (⊥ b)", "relative_intensity": 15, "raman_active": true, "kinetic_energy": "O 77%, Ge 18%", "motion": "bends Ge₂O₇ groups"}, {"frequency_cm-1": 338, "symmetry": "A (∥ b)", "relative_intensity": 9, "raman_active": true, "kinetic_energy": "O 68%, Ge 31%", "motion": "bends Ge₂O₇ groups"}, {"frequency_cm-1": 339, "symmetry": "B (⊥ b)", "relative_intensity": 7, "raman_active": true, "kinetic_energy": "O 82%, Ge 15%", "motion": "bends Ge₂O₇ groups"}, {"frequency_cm-1": 372, "symmetry": "A (∥ b)", "relative_intensity": 11, "raman_active": true, "kinetic_energy": "O 69%, Ge 29%", "motion": "bends Ge₂O₇ groups"}, {"frequency_cm-1": 385, "symmetry": "A (∥ b)", "relative_intensity": 10, "raman_active": true, "kinetic_energy": "O 88%", "motion": "bends Ge₂O₇ groups"}, {"frequency_cm-1": 388, "symmetry": "B (⊥ b)", "relative_intensity": 9, "raman_active": true, "kinetic_energy": "O 91%", "motion": "bends Ge₂O₇ groups"}, {"frequency_cm-1": 450, "symmetry": "B (⊥ b)", "relative_intensity": 28, "raman_active": true, "kinetic_energy": "O 82%", "motion": "bends Ge₂O₇ groups"}, {"frequency_cm-1": 452, "symmetry": "A (∥ b)", "relative_intensity": 28, "raman_active": true, "kinetic_energy": "O 76%, Ge 24%", "motion": "stretches Ge–O symmetrically"}, {"frequency_cm-1": 502, "symmetry": "A (∥ b)", "relative_intensity": 2, "raman_active": true, "kinetic_energy": "O 91%", "motion": "bends Ge₂O₇ groups"}, {"frequency_cm-1": 709, "symmetry": "B (⊥ b)", "relative_intensity": 100, "raman_active": true, "kinetic_energy": "O 89%", "motion": "stretches Ge–O"}, {"frequency_cm-1": 728, "symmetry": "A (∥ b)", "relative_intensity": 77, "raman_active": true, "kinetic_energy": "O 89%", "motion": "stretches Ge–O antisymmetrically"}, {"frequency_cm-1": 729, "symmetry": "B (⊥ b)", "relative_intensity": 11, "raman_active": true, "kinetic_energy": "O 88%", "motion": "stretches Ge–O antisymmetrically"}, {"frequency_cm-1": 749, "symmetry": "B (⊥ b)", "relative_intensity": 91, "raman_active": true, "kinetic_energy": "O 84%, Ge 16%", "motion": "stretches Ge–O antisymmetrically"}, {"frequency_cm-1": 769, "symmetry": "A (∥ b)", "relative_intensity": 3, "raman_active": true, "kinetic_energy": "O 85%, Ge 15%", "motion": "stretches Ge–O antisymmetrically"}, {"frequency_cm-1": 841, "symmetry": "B (⊥ b)", "relative_intensity": 0, "raman_active": true, "kinetic_energy": "O 99%", "motion": "stretches Ge–O"}, {"frequency_cm-1": 872, "symmetry": "A (∥ b)", "relative_intensity": 0, "raman_active": true, "kinetic_energy": "O 97%", "motion": "stretches Ge–O symmetrically"}]}, "ground_state": {"method": "r²SCAN", "program": "dft", "energy_above_hull_meV_per_atom": 49, "magnetic_order": "none"}, "notes_on_the_results": {"notes": ["The second strongest line, at 749 cm⁻¹, is 91% as strong as the strongest, so a small error could make them change places.", "The Born charges, as means over directions and each element's atoms, are 2.70 for Ba, 5.35 for Hf, 3.61 for Ge and −2.18 for O. A line's dipole needn't follow from the mean Born charges, since their principal values run from −3.81 to −1.23 for O."]}, "run_times": {"this_property": ["r²SCAN DFPT Γ-point phonons, permittivity and Born charges with their ground state (11 atoms, 64 k-points, further k-points of its own for the field's response): 61 s on 16 vCPUs (Intel Xeon)."]}}